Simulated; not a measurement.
{"formula": "In3GaO6", "space_group": "Cmc2_1", "property": "band gap under pressure", "method": {"name": "r²SCAN, from cells of slightly less and more volume with the shape and atoms relaxed, at 0 K", "program": "dft", "known_error": "In our tests of r²SCAN on nine mostly stiff crystals without moments, the gap's dE/d ln V was on average 1.0 eV from the measured one and its dE/dP 7 meV per GPa, though a soft crystal's error per GPa can be many times that."}, "notes": ["The remaining notes are on the crystal's structure and ground state.", "The gap of an oxide of Zn, Cd, In or tetravalent Sn in r²SCAN is often half the real one."], "caution": "Some of these results are doubtful; see the notes after them.", "structure": {"cell": {"a": 8.538, "b": 10.866, "c": 5.226}, "sites": [["In", "4a", 0, 0.1008, 0], ["In", "8b", 0.1937, 0.3929, 0.0565], ["Ga", "4a", 0, 0.3061, 0.5945], ["O", "4a", 0, 0.2938, 0.2469], ["O", "4a", 0, 0.4512, 0.7831], ["O", "8b", 0.1588, 0.2278, 0.7785], ["O", "8b", 0.1634, 0.0256, 0.2713]], "relaxed_in": "r²SCAN", "starting_structure": "a calculated one from the Alexandria database"}, "values": {"gap_slope_with_pressure_meV_per_GPa": 24.8, "gap_slope_with_log_volume_eV": -3.11, "least_direct_gap_slope_with_log_volume_eV": -3.11, "hydrostatic_bulk_modulus_GPa": 126}, "ground_state": {"method": "r²SCAN", "program": "dft", "energy_above_hull_meV_per_atom": 83, "band_gap_eV": 1.31, "magnetic_order": "none"}, "notes_on_the_results": {"notes": ["With 2% less and more volume (steps of 0.02 in ln V), and the shape and atoms relaxed, the pressure changes by +2.70 and −2.33 GPa, which is a bulk modulus of 126 GPa. Each 1% of volume changes a by 0.25%, b by 0.55% and c by 0.20%.", "The r²SCAN gap changes by +67 meV when squeezed and by −57 meV when stretched, so dE/d ln V is −3.11 eV and dE/dP is 24.8 meV per GPa.", "The gap stays direct, so the least direct gap has nearly the same slope.", "Its elastic constants didn't settle whether the structure is mechanically stable, and these results are for it with its symmetry kept.", "The remaining notes are on the crystal's structure and ground state.", "Another structure of this formula, one from Alexandria in space group R-3, lies 64 meV per atom below the crystal."]}, "run_times": {"this_property": ["r²SCAN relaxation in a fixed cell, 6 runs (20 atoms, 180 k-points): from 21 s (3 steps) to 34 s (5 steps) on 16 vCPUs (AMD EPYC), summing to 2.8 min.", "r²SCAN single point with band energies, 3 runs (20 atoms, 48 k-points, bands at 46 k-points): 11 to 12 s each on 16 vCPUs (AMD EPYC), summing to 34 s.", "Together these used 53 vCPU-minutes."]}}